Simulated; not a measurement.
{"formula": "CuC10N3H9Cl2", "space_group": "C2", "property": "a calculation that gave no result", "of": {"calculation": "magnetocrystalline anisotropy", "settings": {"functional": "r2SCAN", "self-consistent": false}}, "method": {"name": "magnetocrystalline anisotropy, for the crystal as relaxed in r²SCAN+rVV10", "program": "dft"}, "notes": ["The remaining notes are on the crystal's structure and ground state.", "r²SCAN binds monovalent Cu in halides too weakly against divalent Cu and the metal, by 0.3 to 0.5 eV for each Cu atom in our tests against measurement. So it makes the real CuCl, CuBr and CuI unstable, and halides with less Cu too stable.", "Without a U, the gap in r²SCAN+rVV10 of a compound with moments on an open d shell can be several times too narrow.", "r²SCAN+rVV10 can choose the wrong magnetic order, or give one to a crystal that really has none."], "caution": "The crystal's structure or ground state is in some doubt; see the notes after the results.", "structure": {"cell": {"a": 14.042, "b": 7.662, "c": 4.98, "beta": 94.01}, "sites": [["Cu", "2a", 0, 0.0024, 0], ["C", "4c", 0.0589, 0.6546, 0.2012], ["C", "4c", 0.1048, 0.541, 0.39], ["C", "4c", 0.1292, 0.893, 0.423], ["C", "4c", 0.1633, 0.6093, 0.5971], ["C", "4c", 0.1759, 0.7895, 0.6155], ["N", "2a", 0, 0.5821, 0], ["N", "4c", 0.0715, 0.8283, 0.2184], ["H", "2a", 0, 0.449, 0], ["H", "4c", 0.0926, 0.4019, 0.3704], ["H", "4c", 0.1358, 0.0336, 0.4285], ["H", "4c", 0.1978, 0.523, 0.7462], ["H", "4c", 0.2205, 0.8487, 0.7763], ["Cl", "4c", 0.1169, 0.1944, 0.9356]], "relaxed_in": "r²SCAN+rVV10", "starting_structure": "a measured one from the Crystallography Open Database"}, "ground_state": {"method": "r²SCAN+rVV10", "program": "dft", "energy_above_hull_meV_per_atom": 228, "magnetic_order": "ferromagnetic", "kind_of_order_is_decided_in_this_method": false}, "notes_on_the_results": {"notes": ["The anisotropy is not settled, since second variation couldn't be solved, and self-consistent runs alone aren't made for an order of so low a symmetry. The finest k-mesh has 60 points, with a smearing of 0.05 eV.", "The remaining notes are on the crystal's structure and ground state.", "Its volume ends 6% smaller than in the measured structure from which it began. The calculation leaves out thermal and zero-point expansion.", "The magnetic order is undecided, since the lowest states are too close to rank with confidence.", "The gap depends on the order: in r²SCAN+rVV10 and on the same k-points, another state, with opposed spins and no net moment, has a gap that is 0.06 eV wider."]}, "run_times": {"this_calculation": ["r²SCAN single point with force-theorem magnetic anisotropy, stopped by an error (25 atoms, 60 k-points, spin-polarised): 49 s on 16 vCPUs (AMD EPYC).", "r²SCAN single point (25 atoms, 60 k-points, spin-polarised): 20 s on 16 vCPUs (AMD EPYC).", "pymatgen, Ewald sums of magnetic dipoles: 1 s on 4 vCPUs (AMD EPYC).", "Together these used 18 vCPU-minutes."]}}